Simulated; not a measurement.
{"formula": "Rb3KAu2As2", "space_group": "Pm", "property": "electric field gradients and quadrupole couplings", "method": {"name": "r²SCAN+rVV10", "program": "dft", "known_error": "These runs use's own PAW data, which differ from the ground state's."}, "notes": ["The gradients are for atoms at rest. Vzz is the tensor's principal value of largest size. A coupling is the size of eQVzz/h, for the isotope's tabulated quadrupole moment Q (Stone, IAEA, INDC(NDS)-0833, 2021). A site's number counts its element's sites in the structure's order.", "Spin–orbit coupling is left out, which can move the gradients at and beside Au. In our tests it moved some heavy elements' by next to nothing, and Bi's in Bi₂Se₃ by over half.", "The remaining notes are on the crystal's structure and ground state.", "The gap in r²SCAN+rVV10 is typically 20 to 30% too narrow, by our tests."], "structure": {"cell": {"a": 6.307, "b": 6.302, "c": 6.504, "beta": 106.22}, "sites": [["Rb", "1a", 0, 0, 0], ["Rb", "1a", 0.3486, 0, 0.6633], ["Rb", "1b", 0.0581, 0.5, 0.3458], ["K", "1b", 0.7106, 0.5, 0.6796], ["Au", "2c", 0.5289, 0.2503, 0.1771], ["As", "1a", 0.7772, 0, 0.4328], ["As", "1b", 0.2882, 0.5, 0.9138]], "relaxed_in": "r²SCAN+rVV10", "starting_structure": "a calculated one from the Open Quantum Materials Database"}, "values": {"sites": {"Rb1": {"Vzz_1e21_V_per_m2": -3.23, "asymmetry": 0.69, "isotope": "87Rb", "quadrupole_coupling_size_MHz": 10.4, "highest_NQR_line_MHz": 5.61}, "Rb2": {"Vzz_1e21_V_per_m2": -2.42, "asymmetry": 0.41, "isotope": "87Rb", "quadrupole_coupling_size_MHz": 7.83, "highest_NQR_line_MHz": 4.02}, "Rb3": {"Vzz_1e21_V_per_m2": -3.08, "asymmetry": 0.74, "isotope": "87Rb", "quadrupole_coupling_size_MHz": 9.93, "highest_NQR_line_MHz": 5.41}, "K": {"Vzz_1e21_V_per_m2": -0.79, "asymmetry": 0.65, "isotope": "39K", "quadrupole_coupling_size_MHz": 1.16, "highest_NQR_line_MHz": 0.618}, "Au": {"Vzz_1e21_V_per_m2": -51.6, "asymmetry": 0.09, "Vzz_axis": "towards a neighbouring As", "isotope": "197Au", "quadrupole_coupling_size_MHz": 683, "highest_NQR_line_MHz": 342}, "As1": {"Vzz_1e21_V_per_m2": -11.2, "asymmetry": 0.08, "isotope": "75As", "quadrupole_coupling_size_MHz": 84.1, "highest_NQR_line_MHz": 42.1}, "As2": {"Vzz_1e21_V_per_m2": -9.1, "asymmetry": 0.18, "isotope": "75As", "quadrupole_coupling_size_MHz": 68.4, "highest_NQR_line_MHz": 34.4}}}, "ground_state": {"method": "r²SCAN+rVV10", "program": "dft", "energy_above_hull_meV_per_atom": 3, "magnetic_order": "none"}, "notes_on_the_results": {"notes": ["Among the atoms of Au, Vzz lies along 2 different directions.", "By Löwdin's projections in the DFT code, Au's d orbitals hold 9.75 electrons, and dxy + dx²−y² − (dxz + dyz)/2 − dz² is +0.18, with z along the axis of Vzz. These counts move charge from anions to cations, so they compare only between sites with like neighbours, and to about 0.03 electron. A positive imbalance makes Vzz more positive, but uneven p orbitals, which aren't counted, often outweigh it.", "The gradient at Au is less sure than the known error says. Those of linear gold(I) were 11 to 38% too small, and those of square-planar gold(III) up to 1.9 mm/s off, most of all where the measured one is near zero."]}, "run_times": {"this_property": ["r²SCAN+rVV10 single point with electric field gradients (8 atoms, 144 k-points): 23 s on 4 vCPUs (Intel Xeon).", "r²SCAN+rVV10 single point (8 atoms, 144 k-points): 63 s on 4 vCPUs (Intel Xeon).", "Together these used 5.7 vCPU-minutes."]}}